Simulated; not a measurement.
{"material": "amorphous Er₀.₇Si₀.₃O₁.₆₅ on monolayer WS₂", "family": "amorphous insulators on monolayer channels", "design": {"channel": "WS2", "host": "Er", "guest": "Si", "share": 0.3, "nitrogen": 0}, "what": "one periodic stack of amorphous Er₀.₇Si₀.₃O₁.₆₅ and monolayer WS₂, with two interfaces", "formula": "Er30W12H8O75S24Si13", "method": "A stack is periodic, with one perfect trigonal prismatic sheet of 12 formula units between the two faces of a film of the insulator. The film was melted and quenched alone by the learned potential PET-MAD, with every mass set to 25 u, and four hydrogens on each face, which extra anions balance (two H₂O in an oxide). Restraints kept it within 21 Å, the anions apart, and each hydrogen on an anion near its face. That potential, with D3's dispersion, laid the sheet on the film and set the stack's height. Then r²SCAN+rVV10 relaxed its atoms for up to about eight steps at Γ, and r²SCAN at one other k-point lined up the sheet and the film's middle by the potentials at their atoms. The insulator's edges are medians over 6 cells of the glass alone, which PET-MAD quenched and r²SCAN relaxed. They are from PBE0 with 1/ε∞ of exact exchange, in one snapshot of PET-MAD's zero-point and 300 K vibrations. The sheet is cut from the 2H crystal, as r²SCAN+rVV10 relaxes that. Its edges are the free sheet's in HSE06, each moved as spin–orbit coupling moves r²SCAN's. The code is our DFT code, but for the crystal, the spin–orbit shifts and the glass's ε∞, which are VASP's.", "check_against_measurements": {"summary": "This method failed its check, against 20 barriers for holes by photoemission on MoS₂ and WS₂ of one or more layers. A change of insulator was 1.31 eV off (root mean square), where 0.5 was allowed and predicting no change gives 1.28. The values were 1.0 eV off, and the worst, one each of TiO₂ and ZnO, 2.5 eV. Three changes of channel on silica were 0.95 eV off, against 0.57. Six conduction edges by internal photoemission were from 0.4 eV too low to 1.4 eV too high. These figures are from before hydrogen was tethered to the anions in the melt. The channel's gap, which the barrier for electrons subtracts, is unchecked, as are the density, the permittivity and the bonds.", "properties": {}}, "known_limit": "Where our DFT code holds a lanthanide's 4f shell in the core, it uses pslibrary's PAW files with an added f projector. That projector was set by agreement with VASP, so a repeat in VASP isn't wholly independent.", "caveats": ["The barriers rest on the dipoles of the film's faces, which the potential and the assumed amount of hydrogen set, and the standard errors leave that out. The potential feels no long-range field, and nothing keeps a film unpolarised. So a stack's barriers are for the film's middle, between faces whose own can differ by 2 eV. An insulator that is grown on a sheet may meet it quite differently, and its screening of the sheet's gap isn't included.", "A stack has a gap if r²SCAN gives it over 0.3 eV at its one k-point. The others are averaged in, and the mean is unsound if they are the majority.", "The learned potential treated Er as Y. DFT has Er with its 4f shell in the core, so the edges leave out any 4f levels.", "By our own rule, a cell is partly crystallised if its cations' strongest Bragg peak is over half a perfect crystal's. Glassy ones have 0.15 to 0.4 of it, and some lie between.", "The hybrid's gaps of these glasses can miss those of real films by about 2 eV either way. Silica's is 9.9 eV against a measured 8.9 (Afanas'ev and Stesmans, 2000).", "The quick quench leaves defects in some films, such as molecules of water, or silicon with under four anions."], "this_stack": {"electron_barrier_ev": 2.756, "hole_barrier_ev": 1.635, "r2scan_gap_at_one_k_point_ev": 2.279}, "mean_of_all_stacks": {"electron_barrier_ev": 2.783, "hole_barrier_ev": 1.609, "percent_with_a_gap": 100.0}, "partly_crystallised": false, "strongest_bragg_peak_of_the_cations": 0.28, "closest_pair_across_without_hydrogen": {"atoms": "S–O", "angstrom": 2.92}, "hydrogens_on_no_anion": 0, "quench_ps": 15.0, "structure_from_learned_potential": {"lattice_angstrom": [[10.97, 0.0, 0.0], [-5.485, 9.5, 0.0], [0.0, 0.0, 24.518]], "sites_fractional": [["W", 0.1699, 0.6775, 0.051], ["S", 0.8366, 0.3442, 0.9867], ["S", 0.8369, 0.345, 0.1143], ["W", 0.3364, 0.0111, 0.0508], ["S", 0.0036, 0.6766, 0.9871], ["S", 0.0032, 0.677, 0.1142], ["W", 0.1691, 0.1771, 0.0509], ["S", 0.8347, 0.8417, 0.9884], ["S", 0.8377, 0.8457, 0.1149], ["W", 0.3354, 0.5089, 0.0525], ["S", 0.0019, 0.177, 0.9872], ["S", 0.0022, 0.178, 0.1145], ["W", 0.5023, 0.8445, 0.0527], ["S", 0.1722, 0.5115, 0.9876], ["S", 0.1674, 0.5103, 0.1149], ["W", 0.5026, 0.3441, 0.0512], ["S", 0.1688, 0.0097, 0.9872], ["S", 0.1694, 0.0103, 0.1143], ["W", 0.6708, 0.6758, 0.0528], ["S", 0.3361, 0.3447, 0.9876], ["S", 0.3353, 0.3421, 0.1154], ["W", 0.8355, 0.0109, 0.0514], ["S", 0.5044, 0.6759, 0.991], ["S", 0.5034, 0.6774, 0.1162], ["W", 0.6699, 0.1781, 0.051], ["S", 0.3366, 0.8438, 0.9879], ["S", 0.3346, 0.8447, 0.1152], ["W", 0.8363, 0.5101, 0.0508], ["S", 0.5034, 0.1786, 0.9867], ["S", 0.5029, 0.1774, 0.1146], ["W", 0.0031, 0.8431, 0.051], ["S", 0.67, 0.5112, 0.9877], ["S", 0.6698, 0.5085, 0.1153], ["W", 0.0023, 0.3438, 0.0505], ["S", 0.6667, 0.0091, 0.9884], ["S", 0.6702, 0.0123, 0.1155], ["O", 0.7984, 0.2577, 0.7219], ["Si", 0.1784, 0.262, 0.7883], ["O", 0.0888, 0.8772, 0.2448], ["Si", 0.2878, 0.1156, 0.4677], ["O", 0.8405, 0.2053, 0.3418], ["Er", 0.5827, 0.959, 0.8349], ["O", 0.7331, 0.4299, 0.795], ["O", 0.2233, 0.1402, 0.4131], ["O", 0.3939, 0.2709, 0.4974], ["O", 0.0065, 0.5491, 0.5335], ["Er", 0.6917, 0.1602, 0.4436], ["O", 0.5495, 0.7092, 0.3519], ["O", 0.1676, 0.3829, 0.5052], ["O", 0.0972, 0.8193, 0.6007], ["O", 0.0205, 0.6018, 0.242], ["Si", 0.404, 0.5726, 0.3759], ["Si", 0.7506, 0.577, 0.8211], ["Er", 0.3582, 0.3252, 0.6479], ["Er", 0.0371, 0.7727, 0.5103], ["O", 0.1389, 0.5607, 0.6652], ["O", 0.4617, 0.2235, 0.769], ["O", 0.0586, 0.1686, 0.3062], ["O", 0.0056, 0.5688, 0.7628], ["Er", 0.3392, 0.73, 0.7118], ["O", 0.5962, 0.9307, 0.4267], ["O", 0.6179, 0.6402, 0.4742], ["Er", 0.907, 0.9196, 0.7584], ["Er", 0.0021, 0.693, 0.6848], ["Er", 0.4892, 0.1595, 0.5516], ["Si", 0.2457, 0.9359, 0.6279], ["Si", 0.8726, 0.5577, 0.3536], ["Er", 0.0085, 0.039, 0.6229], ["O", 0.4766, 0.4919, 0.5898], ["O", 0.0489, 0.8202, 0.7674], ["Si", 0.9738, 0.1807, 0.3565], ["O", 0.8278, 0.6714, 0.2165], ["Er", 0.8858, 0.347, 0.8137], ["O", 0.9293, 0.7038, 0.3187], ["O", 0.8077, 0.9923, 0.8822], ["O", 0.475, 0.9486, 0.7547], ["O", 0.9088, 0.6567, 0.8487], ["O", 0.7337, 0.6777, 0.7776], ["O", 0.8009, 0.5316, 0.6552], ["O", 0.2574, 0.3363, 0.7298], ["O", 0.039, 0.2809, 0.7861], ["Er", 0.6039, 0.4251, 0.4414], ["Er", 0.5183, 0.8465, 0.5826], ["Er", 0.1725, 0.6019, 0.2976], ["Er", 0.1342, 0.482, 0.5804], ["O", 0.6887, 0.1862, 0.8519], ["Si", 0.7632, 0.1654, 0.2812], ["O", 0.6131, 0.1624, 0.2917], ["O", 0.7164, 0.029, 0.6221], ["O", 0.8107, 0.5751, 0.411], ["O", 0.2019, 0.7592, 0.829], ["Er", 0.4708, 0.5077, 0.7793], ["O", 0.7456, 0.4339, 0.316], ["O", 0.0931, 0.3061, 0.395], ["O", 0.154, 0.026, 0.5088], ["Er", 0.0301, 0.3205, 0.6962], ["O", 0.7244, 0.9388, 0.7786], ["O", 0.9023, 0.0427, 0.3973], ["Er", 0.7248, 0.8369, 0.4109], ["Er", 0.0364, 0.1627, 0.4728], ["Er", 0.5152, 0.8444, 0.2908], ["O", 0.3626, 0.6235, 0.7784], ["O", 0.3929, 0.0342, 0.858], ["O", 0.5253, 0.7755, 0.666], ["Er", 0.2701, 0.2747, 0.3405], ["Er", 0.6661, 0.6495, 0.6426], ["Er", 0.6871, 0.0246, 0.7079], ["O", 0.2433, 0.0841, 0.6319], ["O", 0.2984, 0.4995, 0.3246], ["O", 0.0016, 0.5246, 0.3621], ["O", 0.3859, 0.0399, 0.4662], ["O", 0.4573, 0.2854, 0.3065], ["Er", 0.7985, 0.4405, 0.5725], ["O", 0.5946, 0.256, 0.3899], ["O", 0.3818, 0.9502, 0.5959], ["Si", 0.7987, 0.1358, 0.5724], ["O", 0.2857, 0.3679, 0.8352], ["O", 0.9324, 0.0861, 0.6958], ["O", 0.0327, 0.4707, 0.8719], ["O", 0.8624, 0.2815, 0.2362], ["O", 0.8914, 0.827, 0.6725], ["O", 0.8995, 0.2674, 0.4666], ["Er", 0.6534, 0.3464, 0.7079], ["O", 0.4543, 0.7621, 0.8819], ["O", 0.1435, 0.2915, 0.6255], ["O", 0.3322, 0.6168, 0.4252], ["O", 0.8675, 0.8503, 0.4825], ["O", 0.913, 0.0919, 0.5515], ["Si", 0.0432, 0.6944, 0.807], ["Er", 0.2441, 0.5738, 0.8555], ["O", 0.605, 0.5034, 0.8568], ["O", 0.6807, 0.7854, 0.5668], ["Si", 0.5961, 0.2851, 0.324], ["O", 0.8821, 0.2974, 0.5956], ["O", 0.804, 0.6404, 0.5478], ["Er", 0.3563, 0.8377, 0.4226], ["O", 0.137, 0.0967, 0.7887], ["O", 0.6553, 0.084, 0.5339], ["Er", 0.2931, 0.9985, 0.7739], ["O", 0.6663, 0.3241, 0.5031], ["O", 0.5623, 0.2761, 0.625], ["O", 0.2419, 0.8749, 0.6895], ["O", 0.54, 0.4775, 0.6999], ["O", 0.1472, 0.7267, 0.4513], ["O", 0.3583, 0.703, 0.2348], ["O", 0.4306, 0.4513, 0.4023], ["O", 0.7175, 0.0068, 0.2658], ["Si", 0.7418, 0.7308, 0.5192], ["Er", 0.0711, 0.4843, 0.4468], ["Si", 0.9677, 0.7122, 0.2535], ["O", 0.3296, 0.8013, 0.3355], ["Er", 0.3932, 0.5056, 0.5092], ["O", 0.3439, 0.6528, 0.5504], ["Er", 0.5478, 0.2683, 0.851], ["H", 0.3643, 0.668, 0.1995], ["H", 0.8804, 0.3774, 0.2392], ["H", 0.1161, 0.9122, 0.2083], ["H", 0.8054, 0.7452, 0.2131], ["H", 0.4904, 0.7562, 0.917], ["H", 0.8061, 0.9178, 0.9041], ["H", 0.3289, 0.9626, 0.8828], ["H", 0.8585, 0.0744, 0.9054]]}, "structure_after_r2scan": {"lattice_angstrom": [[10.97, 0.0, 0.0], [-5.485, 9.5, 0.0], [0.0, 0.0, 24.518]], "sites_fractional": [["W", 0.2121, 0.7424, 0.0529], ["S", 0.8778, 0.409, 0.9891], ["S", 0.8801, 0.4099, 0.1179], ["W", 0.3792, 0.0758, 0.0537], ["S", 0.0453, 0.7424, 0.9892], ["S", 0.0468, 0.7418, 0.1178], ["W", 0.2119, 0.2424, 0.0535], ["S", 0.8803, 0.9083, 0.9912], ["S", 0.8806, 0.91, 0.1184], ["W", 0.3786, 0.5748, 0.0538], ["S", 0.0442, 0.2408, 0.9891], ["S", 0.0457, 0.2432, 0.1176], ["W", 0.5459, 0.9097, 0.0545], ["S", 0.2124, 0.5747, 0.9887], ["S", 0.2101, 0.5744, 0.1162], ["W", 0.5454, 0.4094, 0.0535], ["S", 0.2124, 0.0754, 0.9897], ["S", 0.2131, 0.0764, 0.1179], ["W", 0.7139, 0.7417, 0.055], ["S", 0.3786, 0.409, 0.9893], ["S", 0.3784, 0.4085, 0.1178], ["W", 0.8789, 0.076, 0.0543], ["S", 0.5485, 0.7427, 0.9921], ["S", 0.5455, 0.7417, 0.1185], ["W", 0.7125, 0.2438, 0.0543], ["S", 0.3801, 0.9098, 0.9897], ["S", 0.3777, 0.9084, 0.1179], ["W", 0.8793, 0.5757, 0.0538], ["S", 0.5459, 0.2429, 0.9893], ["S", 0.5451, 0.243, 0.1179], ["W", 0.0469, 0.9087, 0.0543], ["S", 0.7129, 0.5764, 0.9899], ["S", 0.7121, 0.5736, 0.1182], ["W", 0.0442, 0.4079, 0.0527], ["S", 0.7118, 0.0779, 0.9912], ["S", 0.7123, 0.0765, 0.1185], ["O", 0.7853, 0.2303, 0.7162], ["Si", 0.1657, 0.2389, 0.7802], ["O", 0.1167, 0.9033, 0.2698], ["Si", 0.2666, 0.096, 0.4716], ["O", 0.8133, 0.1802, 0.3445], ["Er", 0.5632, 0.933, 0.8276], ["O", 0.7217, 0.4036, 0.787], ["O", 0.2014, 0.1306, 0.4189], ["O", 0.3796, 0.2479, 0.5021], ["O", 0.9952, 0.5294, 0.5326], ["Er", 0.6835, 0.1482, 0.4435], ["O", 0.5483, 0.6856, 0.3612], ["O", 0.1559, 0.3686, 0.504], ["O", 0.0877, 0.7933, 0.5968], ["O", 0.0376, 0.6292, 0.2503], ["Si", 0.3965, 0.5549, 0.3839], ["Si", 0.7362, 0.5502, 0.813], ["Er", 0.3498, 0.3013, 0.6435], ["Er", 0.0195, 0.7477, 0.5088], ["O", 0.1264, 0.536, 0.6626], ["O", 0.4498, 0.1925, 0.7596], ["O", 0.0423, 0.1576, 0.3085], ["O", 0.9916, 0.5446, 0.7573], ["Er", 0.3273, 0.7055, 0.7072], ["O", 0.5808, 0.9167, 0.4323], ["O", 0.6018, 0.6215, 0.476], ["Er", 0.8972, 0.8959, 0.7488], ["Er", 0.9925, 0.6682, 0.6803], ["Er", 0.4796, 0.135, 0.5489], ["Si", 0.236, 0.9108, 0.6242], ["Si", 0.8646, 0.5506, 0.3611], ["Er", 0.0055, 0.0183, 0.616], ["O", 0.4697, 0.4717, 0.5885], ["O", 0.0366, 0.797, 0.7617], ["Si", 0.9546, 0.1666, 0.3585], ["O", 0.8646, 0.726, 0.226], ["Er", 0.8762, 0.3239, 0.8048], ["O", 0.9291, 0.7045, 0.3309], ["O", 0.7378, 0.9466, 0.8914], ["O", 0.462, 0.9218, 0.7493], ["O", 0.8929, 0.629, 0.8423], ["O", 0.7218, 0.6541, 0.7703], ["O", 0.7907, 0.5063, 0.652], ["O", 0.251, 0.3156, 0.7232], ["O", 0.0257, 0.2569, 0.7761], ["Er", 0.593, 0.4089, 0.4457], ["Er", 0.5095, 0.8241, 0.5825], ["Er", 0.157, 0.5762, 0.303], ["Er", 0.1244, 0.4644, 0.5792], ["O", 0.6778, 0.16, 0.8418], ["Si", 0.7292, 0.1376, 0.285], ["O", 0.6044, 0.1755, 0.2899], ["O", 0.6961, 0.0112, 0.6205], ["O", 0.8085, 0.5556, 0.4216], ["O", 0.1886, 0.7346, 0.8229], ["Er", 0.4545, 0.4805, 0.7724], ["O", 0.73, 0.4421, 0.3225], ["O", 0.0757, 0.2967, 0.395], ["O", 0.1324, 0.0047, 0.5124], ["Er", 0.0107, 0.289, 0.6878], ["O", 0.7226, 0.9229, 0.7773], ["O", 0.8874, 0.0314, 0.4008], ["Er", 0.7111, 0.8294, 0.4179], ["Er", 0.0249, 0.1542, 0.4739], ["Er", 0.4902, 0.7751, 0.2919], ["O", 0.3574, 0.6055, 0.7738], ["O", 0.3819, 0.0132, 0.8496], ["O", 0.5143, 0.7575, 0.6644], ["Er", 0.2518, 0.2619, 0.3464], ["Er", 0.6605, 0.6209, 0.6401], ["Er", 0.6745, 0.9984, 0.7055], ["O", 0.2338, 0.0591, 0.63], ["O", 0.3014, 0.4917, 0.3291], ["O", 0.9865, 0.5056, 0.3642], ["O", 0.3621, 0.0179, 0.4656], ["O", 0.4428, 0.2852, 0.3131], ["Er", 0.7885, 0.4166, 0.5705], ["O", 0.5869, 0.2475, 0.3923], ["O", 0.3733, 0.9275, 0.5923], ["Si", 0.7858, 0.116, 0.5715], ["O", 0.2717, 0.3448, 0.8274], ["O", 0.918, 0.0578, 0.6875], ["O", 0.0236, 0.4411, 0.8641], ["O", 0.8401, 0.2379, 0.2377], ["O", 0.8843, 0.8015, 0.6669], ["O", 0.8884, 0.2555, 0.468], ["Er", 0.6415, 0.3189, 0.7015], ["O", 0.4289, 0.747, 0.8804], ["O", 0.1346, 0.266, 0.6199], ["O", 0.323, 0.6046, 0.4301], ["O", 0.8539, 0.8252, 0.4835], ["O", 0.8987, 0.0705, 0.5502], ["Si", 0.029, 0.6702, 0.8011], ["Er", 0.2344, 0.5579, 0.848], ["O", 0.588, 0.4714, 0.8476], ["O", 0.6725, 0.7658, 0.5689], ["Si", 0.5849, 0.2873, 0.3276], ["O", 0.8741, 0.278, 0.5953], ["O", 0.7866, 0.6127, 0.5484], ["Er", 0.3449, 0.8218, 0.4232], ["O", 0.1233, 0.0725, 0.7802], ["O", 0.6462, 0.069, 0.5315], ["Er", 0.2792, 0.9724, 0.7667], ["O", 0.6536, 0.3026, 0.5024], ["O", 0.5516, 0.2545, 0.6203], ["O", 0.2305, 0.8472, 0.6856], ["O", 0.5299, 0.4494, 0.6957], ["O", 0.1372, 0.7091, 0.4517], ["O", 0.3259, 0.6504, 0.2361], ["O", 0.4093, 0.4267, 0.4115], ["O", 0.6634, 0.9723, 0.2744], ["Si", 0.7282, 0.7076, 0.5206], ["Er", 0.0606, 0.4704, 0.4488], ["Si", 0.9884, 0.7387, 0.2678], ["O", 0.3251, 0.7698, 0.3376], ["Er", 0.3801, 0.4836, 0.5111], ["O", 0.3335, 0.6288, 0.5532], ["Er", 0.5384, 0.2422, 0.8387], ["H", 0.2996, 0.6729, 0.2015], ["H", 0.8374, 0.3235, 0.2315], ["H", 0.1549, 0.9468, 0.2352], ["H", 0.8519, 0.8065, 0.2257], ["H", 0.4804, 0.7449, 0.912], ["H", 0.7901, 0.8983, 0.8862], ["H", 0.3215, 0.939, 0.8743], ["H", 0.8079, 0.0443, 0.897]]}, "definitions": "The barrier for holes is the channel's valence edge less the insulator's, and that for electrons is the insulator's conduction edge less the channel's. By our own rule, the glass's valence edge passes over one filled level for every 20 anions, which in oxides usually puts it 0.2 to 0.7 eV under the highest, and with nitrogen can put it further. Its conduction edge passes over up to as many empty levels that are spread over fewer than ten atoms.", "run_times": ["r²SCAN and HSE06 on the channel in our DFT code, 2 runs (3 to 12 atoms): 22 to 28 s each on 16 vCPUs (AMD EPYC, Intel Xeon).", "melt, quench and vibrations of the glass with PET-MAD, 6 runs (106 atoms): 1,964 to 2,140 s each on 4 vCPUs (AMD EPYC).", "r²SCAN relaxation of the glass in our DFT code, 6 runs (106 atoms): 131 to 493 s each on 16 vCPUs (AMD EPYC, Intel Xeon).", "levels of the glass in our DFT code, once with HSE06 and twice with dielectric-dependent PBE0, 6 runs (106 atoms): 230 to 406 s each on 16 vCPUs (AMD EPYC, Intel Xeon).", "melt and quench of the film with PET-MAD, 16 runs (126 atoms): 1,386 to 2,159 s each on 4 vCPUs (AMD EPYC).", "relaxation of the sheet on the film with PET-MAD and D3, 16 runs (162 atoms): 389 to 537 s each on 4 vCPUs (AMD EPYC).", "r²SCAN+rVV10 relaxation of the stack in our DFT code, 16 runs (162 atoms): 60 to 355 s each on 16 vCPUs (AMD EPYC, Intel Xeon)."]}